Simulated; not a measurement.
{"formula": "MnNiRhSn", "space_group": "I-4m2", "property": "magnetocrystalline anisotropy and orbital moments", "method": {"name": "r²SCAN with spin–orbit coupling, in the projected form, by second variation, summed by tetrahedra", "program": "dft", "known_error": "On 20 ferromagnetic metals in our tests, given their measured structures and orders, it had the measured easy direction for 16 and the anisotropy constant within a factor of two for 10, but another order can reverse its sign. r²SCAN has no unique form for spins that can tilt. On 60 random magnets with small cells, in the DFT code but with smearing, older PAW data and coarser k-meshes, the spin–orbit part in its multicollinear form, which we trust less, differed from the projected form's by a median of 21%, and had the other sign for 6. In the projected form, second variation came within 10% of self-consistent runs for 56 of the 58 of those that had both."}, "notes": ["The anisotropy is for 0 K, and includes the dipolar energy. We haven't tested the orbital moments against measurements.", "The remaining notes are on the crystal's structure and ground state.", "r²SCAN can give a metal moments that are too large, or that the real one lacks, and can choose the wrong order."], "structure": {"cell": {"a": 4.149, "c": 6.783}, "sites": [["Mn", "2a", 0, 0, 0], ["Ni", "2c", 0, 0.5, 0.25], ["Rh", "2d", 0, 0.5, 0.75], ["Sn", "2b", 0, 0, 0.5]], "relaxed_in": "r²SCAN", "starting_structure": "a calculated one from the Alexandria database"}, "values": {"anisotropy_constant_MJ_per_m3": -0.28, "anisotropy_energy_meV_per_magnetic_atom": -0.05, "easy_plane_at_right_angles_to": "c", "direction_is_clear_of_the_k_point_error": true, "field_that_turns_it_out_of_the_plane_T": 0.73, "spin_magnetisation_T": 0.95, "orbital_moments_μB": {"spins along c": {"Mn": 0.023, "Ni": 0.042, "Rh": 0.022}, "spins along a": {"Mn": 0.019, "Ni": 0.027, "Rh": 0.012}}}, "measured": ["Measured on RhNiMnSn (L2_1 Heusler, Fm-3m): saturation moment per atom 1.01 μB."], "ground_state": {"method": "r²SCAN", "program": "dft", "energy_above_hull_meV_per_atom": 37, "magnetic_order": "ferromagnetic"}, "notes_on_the_results": {"notes": ["Spin–orbit coupling is added to the collinear state by second variation. In r²SCAN the spin moments within atomic spheres are Mn 3.91, Ni 0.55, Rh 0.36 μB. The magnetic atoms are taken to be those of Mn and Ni.", "The spins lie in the plane at right angles to c. Along c they cost 0.050 meV per magnetic atom more, so K = −0.275 MJ/m³, to within about 0.052 from the k-points and how they are summed.", "In meV per magnetic atom, the energy along a less that along c is made of −0.052 from spin–orbit coupling in second variation with smearing, −0.002 from removing the smearing and +0.003 from the dipolar fields between the atoms (without a sample's shape). Half the change in each element's spin–orbit energy is Mn −0.015, Ni −0.017, Rh +0.023, Sn −0.045. That splits what two elements cause together equally between them, and would add up to the first part if second order were exact.", "Orbital moments are means over a site's atoms, projected on orthogonalised (Löwdin) atomic orbitals, in second variation, and positive where parallel to the atom's spin.", "As a magnet it has no easy axis, and so no magnetic hardness.", "The dipolar part is summed over the spin density of the run without spin–orbit coupling. It leaves out each atom's field on itself, taking an atom to be all the points that lie nearest to it.", "In its projected form, r²SCAN sees the spin density only along the direction that is being tested, so a tilt of the spins away from that direction has no exchange field.", "The finest k-mesh has 19,683 points. The directions' energies are summed on it by tetrahedra, which have no smearing but converge more slowly with the k-mesh. The density, the spin and orbital moments and the elements' shares have a Gaussian smearing of 0.1 eV. The PAW data and the cutoff, of 528 eV, are the defaults of the DFT code."]}, "run_times": {"this_property": ["r²SCAN single point (4 atoms, 9×9×9 k-mesh, spin-polarised): 14 s on 4 vCPUs (Intel Xeon).", "NumPy and SciPy, dipolar sum over the spin density: 1 s on 4 vCPUs (Intel Xeon).", "r²SCAN single point with force-theorem magnetic anisotropy, continued from the converged state, 2 runs (4 atoms, 9×9×9 k-mesh, spin-polarised): 1.8 min (18×18×18 k-mesh for the non-self-consistent bands) and 3.5 min (27×27×27 k-mesh for the non-self-consistent bands) on 4 vCPUs (Intel Xeon).", "Together these used 22 vCPU-minutes."]}}